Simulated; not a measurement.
{"formula": "Au4GaSn", "space_group": "C2/m", "property": "orbital make-up of the electronic states", "method": {"name": "r²SCAN, with Löwdin's projections of the states", "program": "our DFT code", "known_error": "In our tests on 61 crystals, our DFT code and VASP agreed within 0.05 eV on a centre and 1 point on a share nine times in ten, but another choice of orbitals often changes a share by 10 to 60% of itself, and typically moves a centre by 0.1 eV, or by 0.3 for an early metal's d and 0.7 for a metal's p."}, "notes": ["Our DFT code projects the states on free atoms' orbitals, made orthogonal by Löwdin's method, and our own script averages over energy, so counts and shares are approximate.", "A shell's centre is the mean energy of the middle 80% of its filled states, over all its element's atoms, and its marks are the means around their 10% and 90% points. Its count includes its share of the bonds, so a formally empty shell has one too.", "Energies are from the Fermi level, and states are counted down to −12 eV, or −17 for Ga 4s, Ga 4p, Sn 5s and Sn 5p. A shell may have gaps between its marks, so its centre is a mean and needn't be a level. Weight in a distant band can pull a mark far out, and the centre too.", "Densities of states are of both spins, and are converged to about 5%, except beside narrow peaks and in dips. Those at the Fermi level are averaged over about 0.1 eV, so beside a steep edge they take in its tail.", "The rest of the states lies in shells that aren't named, such as most elements' outer s, or in no orbital, as between the atoms. Most metals' empty p shells aren't projected on, so their neighbours' counts and shares take in part of that weight.", "These states are calculated without spin–orbit coupling, which would split Au 5d and Sn 5p."], "values": {"filled_shells": {"Au 5d": {"electrons_per_atom": 9.7, "centre_eV": -4.68, "lower_mark_eV": -6.2, "upper_mark_eV": -3.0}, "Ga 4s": {"electrons_per_atom": 1.4, "centre_eV": -6.29, "lower_mark_eV": -9.0, "upper_mark_eV": -1.0}, "Ga 4p": {"electrons_per_atom": 2.3, "centre_eV": -3.99, "lower_mark_eV": -7.4, "upper_mark_eV": -0.7}, "Sn 5s": {"electrons_per_atom": 1.7, "centre_eV": -7.15, "lower_mark_eV": -10.2, "upper_mark_eV": -1.3}, "Sn 5p": {"electrons_per_atom": 2.7, "centre_eV": -4.16, "lower_mark_eV": -7.5, "upper_mark_eV": -0.7}}, "states_at_the_fermi_level_per_eV_per_atom": 0.29, "mean_states_per_eV_per_atom_in_ranges_from_the_fermi_level": {"−1.5 to 0 eV": 0.33, "−0.3 to 0 eV": 0.31, "0 to 0.3 eV": 0.28, "0 to 1.5 eV": 0.28}, "shares_at_the_fermi_level_percent": {"Sn 5p": 23, "Ga 4p": 19, "Au 5d": 18, "Ga 4s": 7, "Sn 5s": 5, "the rest": 28}, "states_at_the_fermi_level_per_eV_per_atom_of_its_element": {"Au 5d": 0.081, "Ga 4s": 0.12, "Ga 4p": 0.33, "Sn 5s": 0.085, "Sn 5p": 0.4}}, "structure": {"cell": {"a": 5.21, "b": 5.33, "c": 8.201, "beta": 93.53}, "sites": [["Au", "4i", 0.0337, 0, 0.6782], ["Au", "4i", 0.4491, 0, 0.1601], ["Ga", "2a", 0, 0, 0], ["Sn", "2d", 0, 0.5, 0.5]], "relaxed_in": "r²SCAN", "starting_structure": "a calculated one from the Alexandria database"}, "ground_state": {"method": "r²SCAN", "program": "our DFT code", "energy_above_hull_meV_per_atom": 61, "magnetic_order": "none"}, "notes_on_the_results": {"notes": ["Within 1.5 eV of the Fermi level the density of states, per eV and atom and averaged over about 0.1 eV, is highest (0.36) at the upper end of that range. Within 1.5 eV of the Fermi level it is lowest (0.26) at +0.95 eV."]}, "run_times": {"this_property": ["Our DFT code, r²SCAN single point with density of states (6 atoms, 500 k-points, 2,592-point k-mesh for the density of states): 25 s on 16 vCPUs (AMD EPYC)."]}}